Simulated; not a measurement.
{"formula": "NbO2", "space_group": "I4_1/a", "property": "point defect", "of": {"defect": "Nb vacancy", "site": ["Nb", "16f", 0.1251, 0.3845, 0.2205]}, "method": {"name": "HSE06 supercell at one k-point, with the atoms relaxed from where r²SCAN left them after a search in PBEsol, and corrected for its size, with r²SCAN's changes of energy in a larger supercell of 192 atoms", "program": "VASP 6.6.1, with our DFT code for the band gap and the permittivities, and pydefect 0.10.1 for the correction", "known_error": "This sort of defect wasn't checked systematically, but donors' levels deeper than 0.1 eV were 0.3 eV from measured ones on average, and anion vacancies' 0.5 eV; those tests had no larger supercell and no relaxation in the hybrid."}, "notes": ["An element's sites are numbered in the order in which the structure lists them."], "caution": "Some of these results are doubtful; see the notes after them.", "values": {"host_band_gap_eV": 1.49, "stable_charges": null, "transition_levels": [{"charges": "+3/-1", "above_valence_band_eV": null, "below_conduction_band_eV": null}]}, "structure": {"origin_choice": 2, "cell": {"a": 13.728, "c": 5.99}, "sites": [["Nb", "16f", 0.114, 0.1245, 0.4736], ["Nb", "16f", 0.1251, 0.3845, 0.2205], ["O", "16f", 0.0127, 0.3743, 0.9899], ["O", "16f", 0.0258, 0.3757, 0.5031], ["O", "16f", 0.125, 0.0129, 0.2573], ["O", "16f", 0.125, 0.0239, 0.7486]], "relaxed_in": "r²SCAN", "starting_structure": "a measured one from the Crystallography Open Database"}, "ground_state": {"method": "r²SCAN", "program": "our DFT code", "energy_above_hull_meV_per_atom": 0, "magnetic_order": "none"}, "notes_on_the_results": {"notes": ["The perfect crystal gains by a distortion that a defect or a carrier set off in another calculation, so it is probably unstable at 0 K, and these numbers are for the undistorted form.", "Charges from +3 to −1 were calculated, in a supercell of 96 atoms whose images lie 10.2 Å apart. There, at one mean-value k-point, away from Γ, VASP relaxed 28 defect structures with PBEsol, and then, with r²SCAN, the best at each charge that the defect held. A relaxation stops, often at its first step in the second functional, once it is predicted to gain under 4 meV more in the first or 8 meV in the second, and that gain is counted. One that runs out of steps may have up to 50 meV left. The size correction (after Kumagai and Oba) uses a static permittivity of 22 to 35 by axis. Each of two sites of Nb had its own search through the charges. The numbers here are for the site Nb2, on which the defect costs least in r²SCAN, to within 0.1 eV, in mid-gap.", "VASP then relaxed the perfect cell and three of the defect's structures in HSE06, on the same lattice. The perfect cell's atoms moved by up to 0.02 Å, which gained 0.09 eV, and the defect's structures were given the same moves beforehand. The valence-band top is the perfect cell's highest level, moved by r²SCAN's step from its k-point to the true top. The gap of 1.49 eV is HSE06's by our DFT code on r²SCAN's structure, less the 0.01 eV by which relaxing narrowed it at the cell's k-point.", "With r²SCAN, VASP also relaxed the states that are stable or nearly so in a larger supercell, of 192 atoms whose images lie 13.2 Å apart, and corrected them likewise. That changed their energies by +0.09 eV at +3, +0.22 eV at +1 and +0.03 eV at −1. HSE06 wasn't run in that cell, and its energies at those charges are given the same changes.", "As the Fermi level rises through the gap, the defect's charge seems to go from +3 to −1. (+3/−1) isn't settled: at a charge of +2, not every starting structure settled in the search for a distortion that traps its electron. Whatever that state's energy, the charges +3 and +1 cross 1.09 eV above the valence-band top and 0.40 eV below the conduction-band bottom. The charge of −1 may not be stable at all, since the state at a charge of 0 may lie lower.", "Counting from the valence-band top, the study from r²SCAN's energies, in HSE06's gap of 1.50 eV on r²SCAN's structure, has (+3/−1) unsettled at 0.95 eV.", "At a charge of −1, its 6 nearest O (at first 1.91 to 2.18 Å away) move by up to 0.4 Å outwards. At a charge of +3, its 6 nearest O (at first 1.91 to 2.18 Å away) move by up to 0.3 Å outwards.", "The defect's own relaxation in HSE06 gained 0.24 eV at +3, 0.40 eV at +1 and 0.27 eV at −1.", "Not every starting structure settled in the search for a distortion that traps an electron at a charge of +3, so a lower state at a charge of +2 may have been missed.", "The levels on the other site are only for information, and are from r²SCAN's energies in the first supercell, counted from HSE06's valence-band top. On Nb1 it costs 0.23 eV more in mid-gap, and has (+2/+1) at 0.76 eV; (+1/0) not settled. So a lower state on another site may have been missed.", "These further numbers aren't settled. By HSE06's own states, at +3, +1 and −1, (+3/−1) lies 0.54 eV below the conduction-band bottom.", "Another form of this crystal is 3 meV per atom lower, so this one may be unstable to a distortion that this supercell can't hold.", "The remaining notes are on the crystal's structure and ground state.", "At its size, the gap in r²SCAN is typically 20 to 40% too narrow, by our tests, and can be under half the real one."]}, "run_times": {"this_property": ["Our DFT code, r²SCAN single point (48 atoms, 24 k-points): 17 s on 4 vCPUs (AMD EPYC).", "Our DFT code, HSE06 single point with band energies, 2 runs (48 atoms, 24 k-points): 2.1 min (bands at 1 k-point) and 3.0 min (bands at 2 k-points) on 32 vCPUs (AMD EPYC).", "Our DFT code, r²SCAN single point with band energies (48 atoms, 45 k-points, bands at 4 k-points): 8 s on 16 vCPUs (AMD EPYC).", "Our DFT code, r²SCAN DFPT Γ-point phonons, permittivity and Born charges with their ground state (48 atoms, 81 k-points, 81-point k-mesh for the density and further k-points of its own for the field's response): 5.2 min on 16 vCPUs (AMD EPYC 9R45).", "pydefect, finite-size charge corrections, 34 runs: 2 to 4 s each on 4 vCPUs, summing to 89 s.", "Its runs, timed or not, include those on the perfect crystal, and the semilocal search for the defect's structures."]}}